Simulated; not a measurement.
{"formula": "BaAg2GeSeS3", "space_group": "Cm", "property": "electric field gradients and quadrupole couplings", "method": {"name": "r²SCAN+rVV10", "program": "dft", "known_error": "In our tests on 74 crystals, 83 quadrupole couplings of various elements lay typically 10% from the measured ones, and within 25% four times in five, though small ones can be far off."}, "notes": ["The gradients are for atoms at rest. Vzz is the tensor's principal value of largest size. A coupling is the size of eQVzz/h, for the isotope's tabulated quadrupole moment Q (Stone, IAEA, INDC(NDS)-0833, 2021). A site's number counts its element's sites in the structure's order.", "The remaining notes are on the crystal's structure and ground state.", "r²SCAN+rVV10 puts Cu's and Ag's filled d levels too high, so such a compound's gap is typically 0.6 to 1.1 eV too narrow, and can close."], "structure": {"cell": {"a": 8.077, "b": 9.672, "c": 6.331, "beta": 129.19}, "sites": [["Ag", "4b", 0, 0.2428, 0], ["Ba", "2a", 0.5018, 0, 0.487], ["Ge", "2a", 0.0178, 0, 0.51], ["Se", "2a", 0.6597, 0, 0.1103], ["S", "2a", 0.0416, 0, 0.8787], ["S", "4b", 0.1689, 0.1897, 0.5043]], "relaxed_in": "r²SCAN+rVV10", "starting_structure": "a calculated one from the Open Quantum Materials Database"}, "values": {"sites": {"Ag": {"Vzz_1e21_V_per_m2": 11.4, "asymmetry": 0.04}, "Ba": {"Vzz_1e21_V_per_m2": -2.3, "asymmetry": 0.13, "isotope": "137Ba", "quadrupole_coupling_size_MHz": 13.1, "highest_NQR_line_MHz": 6.57}, "Ge": {"Vzz_1e21_V_per_m2": 1.66, "asymmetry": 0.63, "isotope": "73Ge", "quadrupole_coupling_size_MHz": 7.85, "highest_NQR_line_MHz": 1.27}, "Se": {"Vzz_1e21_V_per_m2": 28.4, "asymmetry": 0.65}, "S1": {"Vzz_1e21_V_per_m2": 12.6, "asymmetry": 0.65, "Vzz_axis": "along c (towards a neighbouring Ge)", "isotope": "33S", "quadrupole_coupling_size_MHz": 21.1, "highest_NQR_line_MHz": 11.3}, "S2": {"Vzz_1e21_V_per_m2": 12.5, "asymmetry": 0.69, "Vzz_axis": "towards a neighbouring Ge", "isotope": "33S", "quadrupole_coupling_size_MHz": 21.0, "highest_NQR_line_MHz": 11.3}}}, "ground_state": {"method": "r²SCAN+rVV10", "program": "dft", "energy_above_hull_meV_per_atom": 5, "magnetic_order": "none"}, "notes_on_the_results": {"notes": ["By Löwdin's projections, S1's p orbital along the axis of Vzz holds 1.33 electrons, and the two across it 1.71 each on average; S2's p orbital along the axis of Vzz holds 1.32 electrons, and the two across it 1.71 each on average. These counts move charge from anions to cations, so they compare only between sites with like neighbours, and to about 0.03 electron. In our tests such counts followed large changes of a gradient, but not always those of about 10%."]}, "run_times": {"this_property": ["r²SCAN+rVV10 single point with electric field gradients (8 atoms, 192 k-points): 25 s on 4 vCPUs (AMD EPYC).", "r²SCAN+rVV10 single point (8 atoms, 192 k-points): 41 s on 4 vCPUs (AMD EPYC).", "Together these used 4.4 vCPU-minutes."]}}